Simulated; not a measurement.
{"formula": "C14H11O4Rb", "space_group": "C2/c", "property": "one free layer's structure and bands, and the energy to peel it off the crystal", "method": {"name": "r²SCAN+rVV10, with HSE06 for the gap that is marked so", "program": "dft", "known_error": "In our tests its exfoliation energies lay within the wide scatter of measurements for three crystals and 35% under the one measurement for a fourth, the gaps of 11 monolayers were on average a fifth narrower than tunnelling spectra give on a substrate (which itself narrows them), and the ionisation energies of three dichalcogenides were within 0.15 eV of the usual values on a substrate, so that with the narrow gaps their affinities came out 0.4 to 0.6 eV too large, while wide-gap BN's ionisation energy was 1.5 eV too small. Those tests were all without HSE06."}, "notes": ["The layer's values leave out spin–orbit coupling.", "The shortest contact between the crystal's layers is H–H.", "The layer was relaxed with about 14 Å of vacuum between its images, keeping its symmetry, and wasn't tested for distortions or unstable vibrations. Its cell is converged to about 0.3% by its stress, with any steps made between relaxations in fixed cells.", "The space group and the ground state are the bulk crystal's, as are the sizes of the errors in the later notes, though their warnings about the method hold for the layer too.", "The remaining notes are on the crystal's structure and ground state.", "The gap in r²SCAN+rVV10 is typically 20 to 30% too narrow, by our tests."], "caution": "Some of these results are doubtful; see the notes after them.", "structure": {"free_layer": {"layer_group_in_its_standard_setting": "p2/b11", "cell": {"a": 6.202, "b": 6.822, "gamma": 90.0}, "columns": ["element", "x", "y", "height_Å"], "atoms": [["Rb", 0.25, 0.7815, 0.0], ["Rb", 0.75, 0.2185, 0.0], ["H", 0.4469, 0.7308, -6.941], ["H", 0.9469, 0.2692, -6.941], ["H", 0.3017, 0.1146, -6.478], ["H", 0.8017, 0.8854, -6.478], ["H", 0.2294, 0.5969, -5.074], ["H", 0.7294, 0.4031, -5.074], ["H", 0.4362, 0.0937, -4.145], ["H", 0.9362, 0.9063, -4.145], ["H", 0.3712, 0.608, -2.77], ["H", 0.8711, 0.392, -2.77], ["H", 0.25, 0.343, 0.0], ["H", 0.75, 0.657, 0.0], ["H", 0.1288, 0.608, 2.77], ["H", 0.6288, 0.392, 2.77], ["H", 0.0638, 0.0937, 4.145], ["H", 0.5638, 0.9063, 4.145], ["H", 0.2706, 0.5969, 5.074], ["H", 0.7706, 0.4031, 5.074], ["H", 0.1983, 0.1146, 6.478], ["H", 0.6983, 0.8854, 6.478], ["H", 0.0531, 0.7308, 6.941], ["H", 0.5531, 0.2692, 6.941], ["C", 0.0073, 0.2609, -5.925], ["C", 0.5073, 0.7391, -5.925], ["C", 0.206, 0.1739, -5.667], ["C", 0.706, 0.8261, -5.667], ["C", 0.3851, 0.663, -4.88], ["C", 0.8851, 0.337, -4.88], ["C", 0.2827, 0.1622, -4.365], ["C", 0.7827, 0.8378, -4.365], ["C", 0.4641, 0.6702, -3.582], ["C", 0.9641, 0.3298, -3.582], ["C", 0.1626, 0.2418, -3.318], ["C", 0.6626, 0.7582, -3.318], ["C", 0.2497, 0.2317, -1.93], ["C", 0.7497, 0.7683, -1.93], ["C", 0.2503, 0.2317, 1.93], ["C", 0.7503, 0.7683, 1.93], ["C", 0.3374, 0.2418, 3.318], ["C", 0.8374, 0.7582, 3.318], ["C", 0.0359, 0.6702, 3.582], ["C", 0.5359, 0.3298, 3.582], ["C", 0.2173, 0.1622, 4.365], ["C", 0.7173, 0.8378, 4.365], ["C", 0.1149, 0.663, 4.88], ["C", 0.6149, 0.337, 4.88], ["C", 0.294, 0.1739, 5.667], ["C", 0.794, 0.8261, 5.667], ["C", 0.4927, 0.2609, 5.925], ["C", 0.9927, 0.7391, 5.925], ["O", 0.3932, 0.1139, -1.631], ["O", 0.8932, 0.8861, -1.631], ["O", 0.1654, 0.3554, -1.087], ["O", 0.6654, 0.6446, -1.087], ["O", 0.3346, 0.3554, 1.087], ["O", 0.8346, 0.6446, 1.087], ["O", 0.1068, 0.1139, 1.631], ["O", 0.6068, 0.8861, 1.631]], "relaxed_in": "r²SCAN+rVV10"}, "bulk_crystal": {"cell": {"a": 28.871, "b": 6.817, "c": 6.381, "beta": 99.91}, "sites": [["Rb", "4e", 0, 0.2192, 0.25], ["H", "4e", 0, 0.6537, 0.25], ["H", "8f", 0.1, 0.415, 0.4794], ["H", "8f", 0.1424, 0.0676, 0.0374], ["H", "8f", 0.182, 0.4255, 0.4159], ["H", "8f", 0.2254, 0.0814, 0.979], ["H", "8f", 0.2453, 0.2619, 0.6716], ["C", "8f", 0.0671, 0.2329, 0.8042], ["C", "8f", 0.1164, 0.2408, 0.7628], ["C", "8f", 0.1276, 0.3419, 0.588], ["C", "8f", 0.1517, 0.1456, 0.9027], ["C", "8f", 0.1738, 0.3479, 0.5531], ["C", "8f", 0.1979, 0.1536, 0.8691], ["C", "8f", 0.209, 0.2552, 0.6952], ["O", "8f", 0.0382, 0.3579, 0.6974], ["O", "8f", 0.0557, 0.1154, 0.934]], "relaxed_in": "r²SCAN+rVV10", "starting_structure": "a measured one from the Crystallography Open Database"}}, "values": {"exfoliation_energy_meV_per_Å2": 12.1, "exfoliation_energy_meV_per_atom": 9, "layer_band_gap_eV": 3.85, "layer_gap_is_direct": true, "layer_valence_top_at": "Γ", "layer_conduction_bottom_at": "Γ", "layer_band_gap_hse06_eV": 4.59, "layer_ionisation_energy_eV": 5.47, "layer_electron_affinity_eV": 1.63, "layer_magnetic_order": "none", "layer_thickness_between_outermost_nuclei_Å": 13.88, "layer_strain_when_freed_percent": {"least": -2.8, "greatest": 0.1}, "layer_spacing_in_the_crystal_Å": 14.22, "shortest_contact_between_layers_Å": 2.26}, "ground_state": {"method": "r²SCAN+rVV10", "program": "dft", "energy_above_hull_meV_per_atom": 145, "magnetic_order": "none"}, "notes_on_the_results": {"notes": ["Where the edges lie is less sure than the gap, since other valleys may come close.", "In HSE06, by the DFT code, at the same positions and without spin–orbit coupling, the layer's gap is 4.59 eV, direct or nearly so. The crystal's gap in HSE06 is 4.61 eV."]}, "run_times": {"this_property": ["r²SCAN+rVV10 single point, 11 runs (60 atoms): from 10 s to 15 s (both of those: 32 k-points) on 16 vCPUs (AMD EPYC), summing to 2.3 min.", "r²SCAN+rVV10 relaxation in a fixed cell, 7 runs (60 atoms): from 29 s (32 k-points, 8 steps) to 45 s (16 k-points, cell with vacuum, 10 steps) on 16 vCPUs (AMD EPYC), summing to 4.2 min.", "r²SCAN+rVV10 single point with band energies, 2 runs (60 atoms, 16 k-points, cell with vacuum): 23 s (bands at 10 k-points) and 38 s (bands at 42 k-points) on 16 vCPUs (AMD EPYC).", "HSE06 single point with band energies (60 atoms, 9 k-points, bands at 1 k-point, cell with vacuum): 37 s on 32 vCPUs (AMD EPYC).", "HSE06 single point with band energies (60 atoms, 9 k-points, bands at 2 k-points): 25 s on 16 vCPUs (AMD EPYC).", "Together these used 2.5 vCPU-hours."]}}